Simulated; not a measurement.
{"series": "Permittivity and gap: rutile TiO₂ with n times 1 Nd for Ti and 1 F for O, in the lowest arrangement found, stress-free", "what_changes": "the share", "about": "These values are gathered from the members' own records, and the series may have further members that aren't given here. A pair of members is compared in the methods that have both. The methods disagree on it if two put it in opposite orders, each by more than any stated margin, and it's otherwise too close to tell if one is within that margin. Signs are counted likewise. A percentage is null where the mean size is within the margin. Agreement between methods doesn't show that they're right.", "quantities": [{"quantity": "1000 over the mean static permittivity", "methods_and_checks": [{"for": ["n = 0"], "about": "DFT in VASP at 0 K, in small ordered cells, from structures that the learned potential PET-MAD proposed. Each functional has its own relaxations. A ferroelectric cell's permittivity is that of one frozen domain. So a dopant or strain that makes it more polar can lower it here, and yet raise it at room temperature, by bringing the Curie point nearer. No such permittivity has a check against measurements. Of the checks against measurements that bear on such cells, r²SCAN+rVV10 passed 1 and missed 2, as the members' records say. Undoped rutile TiO₂ is much too soft here. Its permittivity in r²SCAN+rVV10 is about 270 along a and 440 along c, against a measured 90 and 167 at room temperature, and 115 and 251 at 4 K (Samara and Peercy). So it probably turns polar too readily with strain or dopants. In PBEsol even the stress-free crystal distorts, by its vibration at (½, ½, ¼), which the real one doesn't."}, {"for": ["n = 1 in 16 formula units, Ti₁₅NdO₃₁F", "n = 1 in 8 formula units, Ti₇NdO₁₅F"], "about": "DFT in VASP at 0 K, in small ordered cells, from structures that the learned potential PET-MAD proposed. Each functional has its own relaxations. A ferroelectric cell's permittivity is that of one frozen domain. So a dopant or strain that makes it more polar can lower it here, and yet raise it at room temperature, by bringing the Curie point nearer. No such permittivity has a check against measurements. Of the checks against measurements that bear on such cells, r²SCAN+rVV10 passed 1 and missed 3, as the members' records say. It missed the check of changes with doping and alloying. A doped cell is one arrangement in one shape of cell, either of which can decide the sign of a change. Undoped rutile TiO₂ is much too soft here. Its permittivity in r²SCAN+rVV10 is about 270 along a and 440 along c, against a measured 90 and 167 at room temperature, and 115 and 251 at 4 K (Samara and Peercy). So it probably turns polar too readily with strain or dopants. In PBEsol even the stress-free crystal distorts, by its vibration at (½, ½, ¼), which the real one doesn't."}], "members": [{"member": "n = 0", "note": "Its own record lists a doubt.", "r²SCAN+rVV10": 3.1, "PBEsol": 2.1, "LDA": 4.1}, {"member": "n = 1 in 16 formula units, Ti₁₅NdO₃₁F", "note": "By formal charges, its ions' shifts give a polarisation in µC/cm² of 0.1 in r²SCAN+rVV10, 14.1 in PBEsol and 3.4 in the LDA. In r²SCAN+rVV10 a direction is too flat to resolve, so the value may be as low as 0. Its own record lists a doubt.", "r²SCAN+rVV10": 1.2, "PBEsol": 3.7}, {"member": "n = 1 in 8 formula units, Ti₇NdO₁₅F", "note": "By formal charges, its ions' shifts give a polarisation in µC/cm² of 5.9 in r²SCAN+rVV10, 5.7 in PBEsol and 6 in the LDA. Its own record lists a doubt.", "r²SCAN+rVV10": 25.6, "PBEsol": 26.1, "LDA": 28.9}]}, {"quantity": "the permittivity between fields of ±1 MV/cm along the most polarisable axis", "methods_and_checks": [{"for": ["n = 0"], "about": "DFT in VASP at 0 K, in small ordered cells, from structures that the learned potential PET-MAD proposed. Each functional has its own relaxations. Of the checks against measurements that bear on such cells, r²SCAN+rVV10 passed none and missed 1, as the members' records say."}, {"for": ["n = 1 in 16 formula units, Ti₁₅NdO₃₁F", "n = 1 in 8 formula units, Ti₇NdO₁₅F"], "about": "DFT in VASP at 0 K, in small ordered cells, from structures that the learned potential PET-MAD proposed. Each functional has its own relaxations. Of the checks against measurements that bear on such cells, r²SCAN+rVV10 passed none and missed 1, as the members' records say. A doped cell is one arrangement in one shape of cell, either of which can decide the sign of a change."}], "members": [{"member": "n = 0", "note": "Its own record lists a doubt.", "r²SCAN+rVV10": 304.0, "PBEsol": 415.0, "LDA": 272.0}, {"member": "n = 1 in 16 formula units, Ti₁₅NdO₃₁F", "note": "Its own record lists a doubt.", "r²SCAN+rVV10": 254.0, "PBEsol": 308.0, "LDA": 208.0}, {"member": "n = 1 in 8 formula units, Ti₇NdO₁₅F", "note": "Its own record lists a doubt.", "r²SCAN+rVV10": 51.4, "PBEsol": 47.4, "LDA": 43.9}], "agreement": {"margin": 8.2, "all methods": {"on_each_member's_sign": {"agree": 3, "disagree": 0}, "on_each_pair's_order": {"agree": 3, "disagree": 0}}, "PBEsol against r²SCAN+rVV10": {"on_each_member's_sign": {"agree": 3, "disagree": 0}, "on_each_pair's_order": {"agree": 3, "disagree": 0}, "mean_difference": 53.7, "mean_absolute_difference_as_percent_of_the_mean_size": 27.7, "mean_absolute_difference_in_changes_between_members_as_percent_of_their_mean_size": 45.5}, "LDA against r²SCAN+rVV10": {"on_each_member's_sign": {"agree": 3, "disagree": 0}, "on_each_pair's_order": {"agree": 3, "disagree": 0}, "mean_difference": -28.5, "mean_absolute_difference_as_percent_of_the_mean_size": 14.0, "mean_absolute_difference_in_changes_between_members_as_percent_of_their_mean_size": 15.2}}}, {"quantity": "the gap, in eV", "methods_and_checks": [{"for": ["n = 0"], "about": "DFT in VASP at 0 K, in small ordered cells, from structures that the learned potential PET-MAD proposed. Each functional has its own relaxations, but for the hybrids and any G₀W₀, which are on the r²SCAN+rVV10 structures. Of the checks against measurements that bear on such cells, HSE06 passed 1 and missed none, as the members' records say."}, {"for": ["n = 1 in 16 formula units, Ti₁₅NdO₃₁F", "n = 1 in 8 formula units, Ti₇NdO₁₅F"], "about": "DFT in VASP at 0 K, in small ordered cells, from structures that the learned potential PET-MAD proposed. Each functional has its own relaxations, but for the hybrids and any G₀W₀, which are on the r²SCAN+rVV10 structures. Of the checks against measurements that bear on such cells, HSE06 passed 1 and missed none, as the members' records say. A doped cell is one arrangement in one shape of cell, either of which can decide the sign of a change."}], "members": [{"member": "n = 0", "note": "Its own record lists a doubt.", "r²SCAN+rVV10": 2.21, "PBEsol": 1.87, "LDA": 1.84, "HSE06": 3.4, "dielectric-dependent hybrid": 3.0, "G₀W₀": 3.56}, {"member": "n = 1 in 16 formula units, Ti₁₅NdO₃₁F", "note": "Its own record lists a doubt.", "r²SCAN+rVV10": 2.3, "PBEsol": 2.05, "LDA": 1.91, "HSE06": 3.47, "dielectric-dependent hybrid": 3.16}, {"member": "n = 1 in 8 formula units, Ti₇NdO₁₅F", "note": "Its own record lists a doubt.", "r²SCAN+rVV10": 3.0, "PBEsol": 2.67, "LDA": 2.63, "HSE06": 4.22, "dielectric-dependent hybrid": 4.21}], "agreement": {"margin": 0.02, "all methods": {"on_each_member's_sign": {"agree": 3, "disagree": 0}, "on_each_pair's_order": {"agree": 3, "disagree": 0}}, "PBEsol against r²SCAN+rVV10": {"on_each_member's_sign": {"agree": 3, "disagree": 0}, "on_each_pair's_order": {"agree": 3, "disagree": 0}, "mean_difference": -0.307, "mean_absolute_difference_as_percent_of_the_mean_size": 12.3, "mean_absolute_difference_in_changes_between_members_as_percent_of_their_mean_size": 11.4}, "LDA against r²SCAN+rVV10": {"on_each_member's_sign": {"agree": 3, "disagree": 0}, "on_each_pair's_order": {"agree": 3, "disagree": 0}, "mean_difference": -0.377, "mean_absolute_difference_as_percent_of_the_mean_size": 15.0, "mean_absolute_difference_in_changes_between_members_as_percent_of_their_mean_size": 2.5}, "HSE06 against r²SCAN+rVV10": {"on_each_member's_sign": {"agree": 3, "disagree": 0}, "on_each_pair's_order": {"agree": 3, "disagree": 0}, "mean_difference": 1.19, "mean_absolute_difference_as_percent_of_the_mean_size": 47.7, "mean_absolute_difference_in_changes_between_members_as_percent_of_their_mean_size": 6.3}, "dielectric-dependent hybrid against r²SCAN+rVV10": {"on_each_member's_sign": {"agree": 3, "disagree": 0}, "on_each_pair's_order": {"agree": 3, "disagree": 0}, "mean_difference": 0.953, "mean_absolute_difference_as_percent_of_the_mean_size": 38.1, "mean_absolute_difference_in_changes_between_members_as_percent_of_their_mean_size": 53.2}}}]}